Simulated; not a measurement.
{"formula": "HfS2", "space_group": "P-3m1", "property": "a dopant's or impurity's charge states, levels and formation energy", "of": {"defect": "Fe on Hf's site"}, "series": ["Guests on Hf's site in HfS2 (P-3m1)", "Fe on Hf's site in different crystals"], "results": {"r²SCAN+rVV10": {"method": {"name": "r²SCAN+rVV10 supercell at one k-point, searched from several starting structures in PBEsol, corrected for its size, and set against HSE06's band edges", "program": "VASP 6.6.1 for the supercells and the alignment of the band edges, and our DFT code for the host's permittivities, gap in HSE06 and competing phases, with our own scripts for the search, the relaxations and the size correction", "known_error": "As it's run here, against 45 measured levels of 3d metals on a site (19 in Si or Ge), this method was 0.21 eV off on average, or 17% of the gap (101% at worst), and mostly too high, where guessing mid-gap is 24% off. Any that it didn't find in the gap (8) count as at its edge. That missed our pass mark, since it often mistook the change from one guest to another. As it's run here, 30 levels of 3d metals were 0.19 eV from measured ones on average, or 22% of their mean depth, and mostly too high. Any that it didn't find in the gap (1) count as at its edge. The tests of the method as it's run here weren't blind: the calculation, and our rules for which values count, were refined after results on those cases had been seen, though nothing was fitted to them. With earlier builds and no larger supercell, a blind test passed our mark on 28 levels of Ti to Cu, nearly all in tetrahedral semiconductors, whose depths were 0.18 eV from measured ones on average (21% of the mean depth), though both in gaps of over 3.5 eV were 0.8 eV too high. Formation energies were checked only for 8 interstitial 3d metals in Si, and were 0.43 eV (16%) from measured ones on average, and mostly too low.", "formation_energies": "They are VASP's, and aren't shifted to our DFT code's, since no repeat in that code gave one. Only one of the host's elements is set by our DFT code's formation energy of the host. VASP's PAW files here are lighter, and on 247 binary compounds such files' formation energies differed from our DFT code's by 2% on average, but by up to 0.6 eV an ion in oxides."}, "values": {"stable_charges": null, "transition_levels": null, "formation_energy_with_fermi_level_at_valence_band_top_eV": null, "formation_energy_with_fermi_level_in_mid_gap_eV": null}}, "HSE06": {"method": {"name": "HSE06 supercell at one k-point, with the atoms relaxed from where r²SCAN+rVV10 left them after a search in PBEsol, and corrected for its size", "program": "Our DFT code, after the semilocal runs in VASP 6.6.1, with our own scripts for the search, the relaxations and the size correction", "known_error": "As it's run here, against 45 measured levels of 3d metals on a site (19 in Si or Ge), this method was 0.18 eV off on average, or 16% of the gap (101% at worst), where guessing mid-gap is 24% off. Any that it didn't find in the gap (7) count as at its edge. That missed our pass mark, since it often mistook the change from one guest to another. As it's run here, 30 levels of 3d metals were 0.18 eV from measured ones on average, or 21% of their mean depth. Any that it didn't find in the gap (5) count as at its edge. The tests of the method as it's run here weren't blind: the calculation, and our rules for which values count, were refined after results on those cases had been seen, though nothing was fitted to them."}, "values": {"stable_charges": null, "transition_levels": null}}, "DD-RSH-CAM": {"method": {"name": "DD-RSH-CAM supercell at one k-point, with the atoms relaxed from where r²SCAN+rVV10 left them after a search in PBEsol, and also from where the other hybrid did, and corrected for its size", "program": "Our DFT code, after the semilocal runs in VASP 6.6.1, with our own scripts for the search, the relaxations and the size correction", "known_error": "As it's run here, against 42 measured levels of 3d metals on a site (19 in Si or Ge), this method was 0.23 eV off on average, or 19% of the gap (89% at worst), where guessing mid-gap is 24% off. Any that it didn't find in the gap (7) count as at its edge. That missed our pass mark, since it often mistook the change from one guest to another. It gave no value for 3 more. As it's run here, 27 levels of 3d metals were 0.44 eV from measured ones on average, or 51% of their mean depth. We count that as a miss. Any that it didn't find in the gap (7) count as at its edge. It gave no value for 3 more, which may be the harder ones. The tests of the method as it's run here weren't blind: the calculation, and our rules for which values count, were refined after results on those cases had been seen, though nothing was fitted to them."}, "values": {"stable_charges": null, "transition_levels": null}}}, "explaining_quantities": {"about": "These are for the first supercell, and the charges that came out stable, except those whose energy is only an estimate. Each functional relaxes from the last one's structure, and stops once it's predicted to gain under 8 meV more (16 in r²SCAN, after its first step), so distances may be a few hundredths of an Å off its own minimum, or still the last one's. One k-point can split bonds that should be equal, by as much as 6% for a soft centre in a narrow gap, and so a splitting of that size doesn't show a real distortion. A guest's move off its site may be false too. Orbitals are Kohn–Sham ones at the supercell's one k-point, which misses the band edges, and count from that functional's own valence-band top with no correction for the cell's charge, so they aren't transition levels. The nearest atoms needn't all be bonded.", "host_band_edges_on_r²SCAN+rVV10's_structure_with_the_mean_potentials_aligned": {"r²SCAN+rVV10": {"valence_band_top_eV": 0.0, "conduction_band_bottom_eV": 1.35}, "HSE06": {"valence_band_top_eV": -0.3, "conduction_band_bottom_eV": 1.55}}, "r²SCAN+rVV10": {"moments_and_shares": "within VASP's atomic spheres", "nearest_atoms_of_the_replaced_atom_Å": {"S": [2.54, 2.54, 2.54, 2.54, 2.54, 2.54]}, "by_charge": {"+1": {"is_settled": false, "nearest_atoms_Å": {"S": [2.35, 2.37, 2.37, 2.37, 2.38, 2.38]}, "guest_off_its_site_Å": 0.02, "largest_move_of_a_host_atom_Å": 0.18, "the_cell's_moment_μB": 3, "moment_on_the_guest_μB": 2.9, "highest_filled_orbital": {"eV": -0.23, "percent_on_the_guest": 0}, "lowest_empty_orbital": {"eV": 0.08, "percent_on_the_guest": 81}}, "0": {"is_settled": false, "nearest_atoms_Å": {"S": [2.35, 2.36, 2.37, 2.38, 2.38, 2.38]}, "guest_off_its_site_Å": 0.01, "largest_move_of_a_host_atom_Å": 0.17, "the_cell's_moment_μB": 2, "moment_on_the_guest_μB": 2.18, "highest_filled_orbital": {"eV": -0.05, "percent_on_the_guest": 70}, "lowest_empty_orbital": {"eV": 0.81, "percent_on_the_guest": 43}}, "-1": {"is_settled": false, "nearest_atoms_Å": {"S": [2.48, 2.49, 2.49, 2.49, 2.5, 2.5]}, "guest_off_its_site_Å": 0.0, "largest_move_of_a_host_atom_Å": 0.05, "the_cell's_moment_μB": 5, "moment_on_the_guest_μB": 3.82, "highest_filled_orbital": {"percent_on_the_guest": 23}, "lowest_empty_orbital": {"eV": 1.24, "percent_on_the_guest": 84}}}}, "HSE06": {"moments_and_shares": "Hirshfeld's and Voronoi's, in our DFT code", "nearest_atoms_of_the_replaced_atom_Å": {"S": [2.54, 2.54, 2.54, 2.54, 2.54, 2.54]}, "by_charge": {"0": {"is_settled": false, "nearest_atoms_Å": {"S": [2.35, 2.36, 2.42, 2.44, 2.51, 2.52]}, "guest_off_its_site_Å": 0.01, "largest_move_of_a_host_atom_Å": 0.19, "the_cell's_moment_μB": 4, "moment_on_the_guest_μB": 3.65, "highest_filled_orbital": {"eV": -0.18, "percent_on_the_guest": 1}, "lowest_empty_orbital": {"eV": 0.59}}, "-1": {"is_settled": false, "nearest_atoms_Å": {"S": [2.49, 2.49, 2.49, 2.49, 2.5, 2.5]}, "guest_off_its_site_Å": 0.0, "largest_move_of_a_host_atom_Å": 0.05, "the_cell's_moment_μB": 5, "moment_on_the_guest_μB": 3.97, "highest_filled_orbital": {"eV": 0.01, "percent_on_the_guest": 8}, "lowest_empty_orbital": {"eV": 2.01, "percent_on_the_guest": 0}}}}, "DD-RSH-CAM": {"moments_and_shares": "Hirshfeld's and Voronoi's, in our DFT code", "nearest_atoms_of_the_replaced_atom_Å": {"S": [2.54, 2.54, 2.54, 2.54, 2.54, 2.54]}, "by_charge": {"+1": {"is_settled": false, "nearest_atoms_Å": {"S": [2.43, 2.43, 2.46, 2.46, 2.48, 2.5]}, "guest_off_its_site_Å": 0.01, "largest_move_of_a_host_atom_Å": 0.12, "the_cell's_moment_μB": 3, "moment_on_the_guest_μB": 4.14, "highest_filled_orbital": {"eV": -0.25, "percent_on_the_guest": 0}, "lowest_empty_orbital": {"eV": 0.36, "percent_on_the_guest": 1}}, "0": {"is_settled": false, "nearest_atoms_Å": {"S": [2.48, 2.48, 2.49, 2.49, 2.5, 2.5]}, "guest_off_its_site_Å": 0.01, "largest_move_of_a_host_atom_Å": 0.06, "the_cell's_moment_μB": 6, "moment_on_the_guest_μB": 4.23, "highest_filled_orbital": {"eV": -0.15, "percent_on_the_guest": 0}, "lowest_empty_orbital": {"eV": 0.45, "percent_on_the_guest": 1}}, "-1": {"is_settled": false, "nearest_atoms_Å": {"S": [2.49, 2.49, 2.49, 2.49, 2.5, 2.5]}, "guest_off_its_site_Å": 0.0, "largest_move_of_a_host_atom_Å": 0.05, "the_cell's_moment_μB": 5, "moment_on_the_guest_μB": 4.23, "highest_filled_orbital": {"eV": -0.03, "percent_on_the_guest": 1}, "lowest_empty_orbital": {"eV": 2.23, "percent_on_the_guest": 0}}}}}, "structure": {"host": {"relaxed_in": "r²SCAN+rVV10", "relaxed_by": "our DFT code", "cell": {"a": 3.63, "c": 5.88}, "sites": [["Hf", "1a", 0, 0, 0], ["S", "2d", "1/3", "2/3", 0.2446]], "starting_structure": "a calculated one from the Materials Project"}, "defect_in_r²SCAN+rVV10": {"supercell_vectors_Å": [[10.891, 0.0, 0.0], [5.446, 9.432, 0.0], [0.0, 0.0, 11.76]], "the_16_nearest_atoms_from_the_guest_by_charge_Å": {"+1, not settled": [["S", -0.01, 1.93, 1.34], ["S", 1.67, -0.98, 1.36], ["S", 1.67, 0.96, -1.37], ["S", -1.69, -0.98, 1.35], ["S", -1.68, 0.96, -1.38], ["S", 0.0, -1.94, -1.37], ["Hf", 1.81, 3.13, -0.02], ["Hf", -1.82, 3.13, -0.03], ["Hf", 3.63, -0.01, -0.01], ["Hf", 1.81, -3.14, -0.01], ["Hf", -1.81, -3.14, -0.02], ["Hf", -3.63, -0.01, -0.02], ["S", 3.62, 2.08, 1.41], ["S", -3.62, 2.08, 1.41], ["S", 0.0, 4.18, -1.44], ["S", 3.62, -2.1, -1.44]], "0, not settled": [["S", 0.0, 1.93, 1.34], ["S", 1.68, 0.96, -1.36], ["S", 1.68, -0.98, 1.36], ["S", 0.0, -1.95, -1.36], ["S", -1.69, -0.98, 1.36], ["S", -1.69, 0.97, -1.37], ["Hf", -3.6, 0.0, 0.0], ["Hf", -1.8, -3.12, 0.01], ["Hf", 3.6, -0.01, -0.02], ["Hf", -1.81, 3.12, -0.02], ["Hf", 1.8, 3.12, -0.03], ["Hf", 1.8, -3.12, 0.0], ["S", 3.63, 2.09, 1.41], ["S", -3.63, 2.1, 1.42], ["S", -3.63, -2.1, -1.42], ["S", 0.0, 4.2, -1.44]], "-1, not settled": [["S", 0.0, 2.05, 1.4], ["S", 0.0, -2.05, -1.4], ["S", 1.78, -1.03, 1.41], ["S", -1.78, 1.02, -1.41], ["S", -1.79, -1.03, 1.41], ["S", 1.79, 1.03, -1.42], ["Hf", -1.79, 3.1, 0.0], ["Hf", 1.8, -3.1, 0.0], ["Hf", 1.8, 3.1, -0.01], ["Hf", -1.8, -3.1, 0.0], ["Hf", 3.59, 0.0, -0.01], ["Hf", -3.59, 0.0, 0.0], ["S", 0.0, 4.2, -1.43], ["S", 0.0, -4.2, 1.42], ["S", -3.64, 2.1, 1.43], ["S", 3.64, 2.1, 1.42]]}}}, "notes": {"on all the methods": ["Charges from +2 to −4 were calculated, in a supercell of 54 atoms whose images lie 10.9 Å apart. There, at one mean-value k-point, away from Γ, VASP relaxed 38 defect structures with PBEsol, and then, with r²SCAN+rVV10, the best at each charge that the defect held. A relaxation stops, often at its first step in the second functional, once it is predicted to gain under 4 meV more in the first or 8 meV in the second (16 after its first step), and that gain is counted. One that runs out of steps may have up to 50 meV left. The size correction (after Kumagai and Oba) uses a static permittivity of 5 to 36 by axis.", "Every value leaves out spin–orbit coupling, which in r²SCAN+rVV10 hardly changes the host's gap.", "The host was relaxed with its symmetry kept. On a coarser k-mesh that both codes took, VASP's gap with the supercell's PAW files differs from our DFT code's in HSE06 by −0.019 eV (−1.0%), and in DD-RSH-CAM by −0.070 eV (−3.4%). The conduction-band bottom is set by our DFT code's gap, so depths below it from VASP's cells would change by as much against VASP's own.", "DD-RSH-CAM's share of exact exchange comes from the electronic permittivity in r²SCAN, and wasn't made self-consistent. Fitted to the screening in the random-phase approximation on r²SCAN's bands, its inverse range is 1.31 Å⁻¹.", "The search can miss a lower structure. In the quickest 59 settled defects of a random sample, twelve further random starting structures at each charge that they held lowered the least energy at some Fermi level by over 0.1 eV in 8, in r²SCAN's first supercell, and by up to 1.3 eV (26% of that gap). This record's search had no such random structures.", "These energies are the first supercell's alone, at one k-point. ", "To scale any error here, 0.1 eV is 5.4% of this crystal's gap in HSE06. The tests and other runs of ours that the methods' notes cite mostly used earlier builds of the programs."], "on r²SCAN+rVV10": ["The band edges are HSE06's, by our DFT code, 1.9 eV apart, with the top placed by VASP. Aligned by the mean electrostatic potential, HSE06's valence-band top lies 0.30 eV below r²SCAN+rVV10's, and its conduction-band bottom 0.20 eV above r²SCAN+rVV10's, whose gap is 1.35 eV with the supercell's settings. Unless it is said below, a deep level stays put while those edges move, so its depth changes by that edge's shift.", "The defect's levels aren't settled, since at a charge of −2 a run didn't finish or didn't settle.", "The study goes on without counting those runs of the defect, so none of the numbers below is settled. That leaves no calculated state at a charge of −2, though one there may be stable. It may lie far lower, so any formation energy below may be far too high, and any charge beyond those that were calculated is a guess. As the Fermi level rises through the gap, the defect's charge goes from +1 to 0, then −1. (+1/0) lies 0.21 eV above the valence-band top and 1.64 eV below the conduction-band bottom. (0/−1) lies 0.56 eV above the valence-band top and 1.29 eV below the conduction-band bottom.", "At a charge of −1, with five unpaired electrons and 84% of the atoms' spin on one Fe, it has 6 S at 2.49 Å, where Hf had 6 S at 2.54 Å. At a charge of 0, with two unpaired electrons and 90% of the atoms' spin on one Fe, it has 6 S at 2.35 to 2.38 Å, where Hf had 6 S at 2.54 Å. At a charge of +1, with three unpaired electrons and 92% of the atoms' spin on one Fe, it has 6 S at 2.35 to 2.38 Å, where Hf had 6 S at 2.54 Å.", "Formation energy, not settled: 1.35 eV with the Fermi level in mid-gap (1.50 eV at the valence-band top and 0.43 eV at the conduction-band bottom), under the conditions of growth that favour the defect most, with chemical potentials, counted from the elements at 0 K, of −0.44 eV for Fe and −4.15 eV for Hf, in equilibrium with solid FeS₂ from the Materials Project.", "At a charge of +1 the defect can capture an electron from the conduction-band bottom, which frees 1.64 eV. Its luminescence isn't settled, since its levels aren't, so these numbers are only for information. The atoms then move, by 1.1 amu^½ Å in mass-weighted distance, and give 0.29 eV to phonons, so the emission peaks at 1.35 eV. Of that relaxation, 0.20 eV is the correction for the cell's size, mostly for the ions' polarisation beyond it. The motion and its forces are only those within the cell. By the forces that set off that motion, the phonons' mean energy is 26 meV, and so the Huang–Rhys factor is 11. That makes the band 0.21 eV wide at half its height in the cold, and 0.30 eV at 300 K. The two states' parabolas cross 1.6 eV up, which is the classical barrier to capture without light. Any error in HSE06's gap passes into these energies.", "Where Fe has a partly filled d or f shell, its levels are less sure, since r²SCAN misplaces such a shell. The spin isn't settled, since with four unpaired electrons the charge of 0 lies only about 0.01 eV higher than with two.", "These further numbers aren't settled. A state at a charge of −2 isn't counted, since the run of another spin didn't settle. If it is counted, then by r²SCAN+rVV10's own states, at +2, +1, 0, −1 and −2, the uncounted state at a charge of −2 misses being stable by 0.47 eV.", "The chemical potentials rest on energies at 0 K in r²SCAN+rVV10, by our DFT code, of the elements, the host and any competing phases, each relaxed within its symmetry and searched for lower magnetic states in small cells. Those phases were picked from lists of known and predicted crystals by earlier calculations and learned potentials' estimates, so one may have been missed. Unmeasured cells that seem to be only the host with a little of the guest weren't counted.", "The formation energy depends only on the difference between the two chemical potentials, and other pairs may give the same.", "Only the nearest neighbours are listed, so longer bonds may be left out."], "on HSE06": ["The defect's levels aren't settled, since at a charge of −2 a run didn't finish or didn't settle. The study goes on without counting those runs of the defect, so none of the numbers below is settled. That leaves no calculated state at a charge of −2, though one there may be stable. It may lie far lower, so any formation energy below may be far too high, and any charge beyond those that were calculated is a guess.", "Our DFT code then relaxed the perfect cell and seven of the defect's structures in HSE06, on the same lattice but without dispersion forces. The perfect cell's atoms moved by up to 0.01 Å, which gained 0.01 eV, and the defect's structures were given the same moves beforehand. The valence-band top and the gap of 1.86 eV are HSE06's by our DFT code for the crystal's own cell, whose atoms were relaxed likewise, but on a k-mesh and with its symmetry kept. That widened the gap by 0.01 eV.", "At each structure's end our DFT code searched for a lower electronic state, with the net spin free. The atoms were held in that search, so it can miss a state that is lower only once they have moved. For the states that count it found none more than 0.03 eV lower.", "As the Fermi level rises through the gap, the defect's charge goes from 0 to −1. (0/−1) lies 0.27 eV above the valence-band top and 1.59 eV below the conduction-band bottom.", "Counting from the valence-band top, the study from r²SCAN+rVV10's energies, in HSE06's gap of 1.85 eV on r²SCAN's structure, has (+1/0) at 0.21 eV; (0/−1) at 0.56 eV.", "At a charge of −1, with five unpaired electrons and 79% of the atoms' spin on one Fe, it has 6 S at 2.49 Å, where Hf had 6 S at 2.55 Å. At a charge of 0, with four unpaired electrons and 87% of the atoms' spin on one Fe, it has 6 S at 2.35 to 2.52 Å, where Hf had 6 S at 2.55 Å.", "The defect's own relaxation in HSE06 gained 0.02 eV at +1, 0.02 eV at 0 and 0.02 eV at −1.", "At a charge of 0 the defect can capture an electron from the conduction-band bottom, which frees 1.59 eV. Its luminescence isn't settled, since its levels aren't, so these numbers are only for information. The atoms then move, by 3.3 amu^½ Å in mass-weighted distance, and give 0.47 eV to phonons, so the emission peaks at 1.12 eV. Of that relaxation, 0.19 eV is the correction for the cell's size, mostly for the ions' polarisation beyond it. The motion and its forces are only those within the cell. By the forces that set off that motion, the phonons' mean energy is 31 meV, and so the Huang–Rhys factor is 15. That makes the band 0.29 eV wide at half its height in the cold, and 0.39 eV at 300 K. The two states' parabolas cross 0.67 eV up, which is the classical barrier to capture without light. Any error in HSE06's gap passes into these energies.", "Where Fe has a partly filled d or f shell, its levels are less sure, since its starting structures and spins come from semilocal functionals, and a hybrid too can misplace such a shell.", "These further numbers aren't settled. A state at a charge of −2 isn't counted, since the run of another spin didn't settle before the hybrid's own relaxation. If it is counted, then by HSE06's own states, at +1, 0, −1 and −2, (−1/−2) lies 0.35 eV below the conduction-band bottom.", "Only the nearest neighbours are listed, so longer bonds may be left out."], "on DD-RSH-CAM": ["The defect's levels aren't settled, since at a charge of −2 a run didn't finish or didn't settle. The study goes on without counting those runs of the defect, so none of the numbers below is settled. That leaves no calculated state at a charge of −2, though one there may be stable. It may lie far lower, so any formation energy below may be far too high, and any charge beyond those that were calculated is a guess.", "Our DFT code then relaxed the perfect cell and eight of the defect's structures in DD-RSH-CAM, on the same lattice but without dispersion forces. The perfect cell's atoms moved by up to 0.01 Å, which gained 0.02 eV, and the defect's structures were given the same moves beforehand. The valence-band top and the gap of 2.07 eV are DD-RSH-CAM's by our DFT code for the crystal's own cell, whose atoms were relaxed likewise, but on a k-mesh and with its symmetry kept. That hardly changed the gap. DD-RSH-CAM's share of exact exchange falls from 100% at short range to 13% at long range, which is the inverse of the crystal's electronic permittivity, and is half way between at 0.4 Å. Where a band edge is made of d levels whose shell isn't full, DD-RSH-CAM's gap can be far too wide: by 1 to 3 eV in the monoxides from MnO to NiO (Liu et al., 2020, J. Phys.: Condens. Matter 32, 015502). In our tests it is 0.7 eV too wide in TiO₂, whose shell is empty, and in LiCoO₂, whose cobalt has no moment, it is 6.5 eV where HSE06 gives 4.2.", "At each structure's end our DFT code searched for a lower electronic state, with the net spin free. The atoms were held in that search, so it can miss a state that is lower only once they have moved. At a charge of 0 the state that counts is that search's, with six unpaired electrons, and lies 0.83 eV below the state with two unpaired electrons from which the search began, which is part of its gain on relaxing.", "At a charge of 0 the defect was also relaxed from the structure and spin that it has in HSE06, which gave no clearly lower state that it holds tightly.", "Its levels in DD-RSH-CAM aren't settled, since at a charge of +1 and 0 a carrier has a wide orbital, which in so small a cell gains up to 0.2 eV too much by exchange with itself.", "Counting from the valence-band top, the study from r²SCAN+rVV10's energies, in HSE06's gap of 1.9 eV, has (+1/0) at 0.21 eV; (0/−1) at 0.56 eV. That puts (+1/0) 1.64 eV and (0/−1) 1.29 eV below HSE06's conduction-band bottom.", "These further numbers aren't settled. A state at a charge of −2 isn't counted, since the run of another spin didn't settle before the hybrid's own relaxation. If it is counted, then by DD-RSH-CAM's own states, at +1, 0, −1 and −2, (+1/0) lies 0.08 eV above the valence-band top, (0/−1) lies 0.18 eV above the valence-band top and (−1/−2) lies 0.24 eV below the conduction-band bottom. The energy of so spread a hole depends on the cell. At its one k-point, the perfect crystal's highest filled level lies 0.21 eV below the valence-band top, and the hole gains up to 0.23 eV by exchange with itself."]}, "run_times": ["HSE06 single point, with a search for lower states, in our DFT code, 2 runs (54 atoms): 443 to 677 s each on 8 vCPUs (AMD EPYC, Intel Xeon).", "HSE06 relaxation, with a search for lower states, in our DFT code, 8 runs (54 atoms): 625 to 4,368 s each on 8 vCPUs (AMD EPYC, Intel Xeon).", "HSE06 band edges of the host in our DFT code, 2 runs (3 atoms): 14 to 30 s each on 16 vCPUs (Intel Xeon).", "HSE06 relaxation of the host's own cell in our DFT code (3 atoms): 13 s on 8 vCPUs (Intel Xeon).", "DD-RSH-CAM single point, with a search for lower states, in our DFT code (54 atoms): 1,338 s on 8 vCPUs (AMD EPYC).", "DD-RSH-CAM relaxation, with a search for lower states, in our DFT code, 9 runs (54 atoms): 932 to 9,973 s each on 8 vCPUs (AMD EPYC, Intel Xeon).", "DD-RSH-CAM band edges of the host in our DFT code, 2 runs (3 atoms): 13 to 16 s each on 16 vCPUs (AMD EPYC, Intel Xeon).", "DD-RSH-CAM relaxation of the host's own cell in our DFT code (3 atoms): 11 s on 8 vCPUs (AMD EPYC)."]}